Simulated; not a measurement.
{"fragment": "WOBr2", "formula": "WOBr2", "face": "W(110)", "about": "Part of a network of reactions for the thermal atomic layer deposition of W on itself. The slab was cut from the crystal at rev-vdW-DF2's lattice (a = 3.172 Å), and is 6.7 Å thick, with its lowest 50% of atoms held. In rev-vdW-DF2's tests of this slab with Cl, CO and an adatom, a finer k-mesh than the energies' moved an energy of adsorption by up to 0.04 eV (2.1%), a wider cell (where the site was the same) by 0.010 eV (0.5%), and more held layers by 0.02 eV (0.8%), where the percentages are of those energies' mean size.", "method": "Plane-wave PAW DFT. rev-vdW-DF2 made the structures and vibrations, from starts that learned potentials proposed, and r²SCAN+rVV10, optB88-vdW and RPBE are single points on those structures. optB88-vdW is close kin to rev-vdW-DF2, so their agreement shows little, and RPBE has no dispersion, so it binds large fragments too weakly. A star marks what is adsorbed. Each fragment is alone in its cell on a clean face, where a film that grows is crowded and rough. Energies are electronic, with no zero-point energy unless they say so. The slab is W64, with its lowest 32 atoms held, in a cell of 1.14 nm² by 25 Å, with a dipole correction. Its k-mesh is 3×3 for structures and 3×3 for energies, which are extrapolated from a Gaussian smearing of 0.2 eV. Each energy had a search for lower electronic states. rev-vdW-DF2's also tested for a magnet, and the other methods have spin only where it found one. Free molecules and solids were relaxed in rev-vdW-DF2 too, in cells and meshes of their own, and each method has one cutoff for them and the slab. Atoms count as bonded within 1.22 times the sum of their covalent radii plus 0.1 Å, and hollows of different stacking aren't told apart. Wavenumbers are with the slab held still, so by the reduced mass the stretch of a bond to one of its atoms is too low, by up to about half where that atom is much the lighter.", "search": "The learned potential PET-MAD relaxed 112 starts, which were made by docking it at random sites. It then tried 64 changes to the lowest. Another learned potential relaxed 144 more starts. DFT relaxed 5 of the proposed structures.", "known_errors": ["Against 9 binding energies of H, O and small molecules on Ru, Rh and Ir, derived from measurements, the mean absolute error was 0.33 eV (29% of the mean size) in rev-vdW-DF2, 0.49 (43%) in r²SCAN+rVV10, 0.33 (29%) in optB88-vdW and 0.29 (25%) in RPBE. In rev-vdW-DF2, all of them were too strong. RPBE's error is mostly that of NH₃ and two alkanes, which it binds too weakly or not at all. In rev-vdW-DF2, 7 differences between them of over 0.2 eV (0.61 on average) were 25% off, and 100% had the right sign. So rev-vdW-DF2 missed our pass mark (0.2 eV and 25%, with differences under 50% off and 85% right in sign). Trends between faces are barely tested. No measured case had a halogen, a precursor or a large ligand, or was on Mo or a compound.", "In all 26 whole reactions that were checked against tabulated enthalpies (of metal halides, carbonyls and RuO₄), all four methods put the way from the gaseous precursor to the film too far uphill, by a mean 1.6 to 1.9 eV a molecule (47% to 57% of the mean size). Their spread doesn't show this error, and how it's shared among the steps is unknown.", "A random 75 early fragments were searched again, about three times as hard and from another seed. In rev-vdW-DF2 that found a state over 0.1 eV lower (3% of a mean formation energy) in 6 of them, by at most 0.8 eV. The larger ones among them had had about 50 to 65 starts on PET-MAD, where later ones have 112."], "first_starts_that_became_something_else_on_PET-MAD": {"WOBr* + Br*": 75, "WBr2* + O*": 2}, "adsorption_energy_eV": {"reaction": "WOBr2(g) → WOBr2*", "unpaired_electrons_in_the_gas": 2, "rev-vdW-DF2": -5.36, "r²SCAN+rVV10": -5.64, "optB88-vdW": -5.24, "RPBE": -3.56, "range": "2.08 eV, 42% of their mean size (0.40 eV without RPBE)", "signs": "agree"}, "formation_energy_eV": {"reaction": "W(solid) + 2 HBr(g) + H2O(g) → WOBr2* + 2 H2(g)", "rev-vdW-DF2": -3.91, "r²SCAN+rVV10": -4.23, "optB88-vdW": -4.12, "RPBE": -2.6, "range": "1.63 eV, 44% of their mean size (0.32 eV without RPBE)", "signs": "agree"}, "desorption": {"about": "Whole, by detailed balance with an ideal gas, assuming that every collision sticks with no barrier, on 15 sites a nm². It may react sooner. The adsorbate's atoms vibrate harmonically on a rigid slab, with imaginary modes and those under 50 cm⁻¹ raised to that, which understates the entropy of what is loosely bound.", "°C": [200, 300, 400], "rev-vdW-DF2_zero_point_change_on_adsorbing_eV": 0.02, "free_energy_of_adsorption_at_10_Pa_eV": {"rev-vdW-DF2": [-3.85, -3.55, -3.25], "r²SCAN+rVV10": [-4.13, -3.83, -3.53], "optB88-vdW": [-3.73, -3.43, -3.13], "RPBE": [-2.05, -1.75, -1.45]}, "log10_rate_constant_per_s": {"rev-vdW-DF2": [-37.4, -27.6, -20.8], "r²SCAN+rVV10": [-40.4, -30.1, -22.9], "optB88-vdW": [-36.2, -26.6, -19.9], "RPBE": [-18.2, -11.8, -7.3], "range": [22.2, 18.3, 15.6], "range_without_RPBE": [4.2, 3.5, 3.0]}}, "in_rev-vdW-DF2": {"bonded": "W to 4 W; Br to 1 W (×2); O to 3 W", "bonds_to_the_slab_Å": {"W1–W(s)": [2.52, 2.57, 2.91, 3.0], "Br2–W(s)": [2.79], "Br3–W(s)": [2.82], "O4–W(s)": [2.1, 2.14, 2.19]}, "own_bonds_Å": {"W1–Br2": 2.47, "W1–Br3": 2.62, "W1–O4": 2.12}, "bader_charge_e": -1.41, "bader_charges_e": {"W1": 0.69, "Br2": -0.47, "Br3": -0.48, "O4": -1.15}, "work_function_eV": {"clean": 5.02, "with_it": 4.81}, "d_band_centre_of_the_bonded_atoms_when_clean_eV": 0.0, "largest_move_of_a_slab_atom_Å": 0.16, "wavenumbers_cm-1": "46 52 61 78 96 113 154 165 228 343 409 480", "poses_and_their_eV_above_it_on_the_structures_mesh": [["W to 4 W; Br to 1 W (×2); O to 3 W", 0.0], ["W to 4 W; Br to 1 W; O to 2 W", 0.0], ["W to 4 W; Br to 1 W; O to 3 W", 0.02], ["W to 3 W; Br to 3 W; O to 1 W", 0.11]], "structure_Å": "W1 0.00 0.00 1.97; Br2 2.02 -1.05 2.91; Br3 -1.42 2.01 2.86; O4 -1.98 -0.40 1.33; W(s) 2.00 -1.25 0.13; W(s) 1.04 1.33 0.03; W(s) -0.72 -1.35 -0.04; W(s) -1.76 1.42 0.13; W(s) -3.51 -1.21 0.07"}, "doubts": ["Some of these results are doubtful; see the notes after them."], "notes_on_the_results": {"doubts": ["In DFT 1 of its 5 starts didn't stay whole, and the lowest of those became WOBr* + Br*, so this minimum may be a high and short-lived one, whose energy is no guide to how strongly the face binds it."]}, "run_times": ["a search for a fragment's poses with the learned potential PET-MAD (68 atoms): 418 s on 16 vCPUs (Intel Xeon).", "relaxations with a learned potential, and not DFT (68 atoms): 18 s on one shared H100.", "rev-vdW-DF2 relaxation of a slab, 6 runs (64 to 68 atoms): 78 to 585 s each on 16 vCPUs (AMD EPYC, Intel Xeon).", "rev-vdW-DF2 single point on a slab, with a search for lower electronic states, 4 runs (64 to 68 atoms): 122 to 572 s each on 16 vCPUs (AMD EPYC, Intel Xeon).", "r²SCAN+rVV10 single point on a slab, with a search for lower electronic states, 2 runs (64 to 68 atoms): 128 to 151 s each on 16 vCPUs (AMD EPYC).", "optB88-vdW single point on a slab, with a search for lower electronic states, 2 runs (64 to 68 atoms): 45 to 68 s each on 16 vCPUs (AMD EPYC, Intel Xeon).", "RPBE single point on a slab, with a search for lower electronic states, 2 runs (64 to 68 atoms): 29 to 146 s each on 16 vCPUs (AMD EPYC, Intel Xeon).", "rev-vdW-DF2 force constants of an adsorbate by finite differences in the DFT code (68 atoms): 918 s on 16 vCPUs (AMD EPYC)."]}